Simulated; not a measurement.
{"formula": "LiEu4(CN2)3I3", "space_group": "P6_3/mmc", "property": "magnetocrystalline anisotropy and orbital moments", "method": {"name": "r²SCAN with spin–orbit coupling, in the projected form, by second variation, and then self-consistently, without the spins' canting", "program": "dft", "known_error": "On insulators of Gd and Eu in our tests, the results that passed our checks missed the measured anisotropy by up to 0.4 meV for each such atom. r²SCAN has no unique form for spins that can tilt. On 60 random magnets with small cells, in the DFT code but with older PAW data and coarser k-meshes, the spin–orbit part in its multicollinear form, which we trust less, differed from the projected form's by a median of 21%, and had the other sign for 6."}, "notes": ["These values belong to the calculated collinear order, which may well not be the real one, and another order would have others.", "A half-filled f shell has next to no orbital moment, so its own anisotropy is small. In our tests on gadolinium and on compounds of it and of europium, the results that passed our checks missed the measured anisotropy by up to 0.4 meV for each such atom in insulators, in r²SCAN, and by up to 1.8 in metals, in PBEsol. Semilocal functionals put europium's filled f levels too high, so where they come near the Fermi level the miss can be larger. In our tests on its compounds they mostly came so near that no result passed them.", "The anisotropy is for 0 K, and includes the dipolar energy. We haven't tested the orbital moments against measurements.", "An element's sites are numbered as they come in the structure.", "The remaining notes are on the crystal's structure and ground state.", "r²SCAN can make the volume of a compound of divalent Eu 5% too small.", "r²SCAN puts europium's filled 4f states too high, so the real gap may be much wider than r²SCAN's.", "The ground state's band edges weren't searched for again with spin–orbit coupling, so its gap with that may be too wide. The ground state's two gaps alone don't show whether spin–orbit coupling has inverted the bands.", "With spin–orbit coupling a gap in r²SCAN is usually too narrow, unless the bands are inverted, so it needn't be nearer the real one than the gap without.", "r²SCAN can choose the wrong magnetic order, or give one to a crystal that really has none."], "caution": "Some of these results are doubtful; see the notes after them.", "structure": {"cell": {"a": 10.698, "c": 6.769}, "sites": [["Li", "2a", 0, 0, 0], ["Eu", "2c", "1/3", "2/3", 0.25], ["Eu", "6h", 0.7868, 0.5736, 0.25], ["C", "6g", 0.5, 0, 0], ["N", "12k", 0.4342, 0.8684, 0.5241], ["I", "6h", 0.1309, 0.2618, 0.25]], "relaxed_in": "r²SCAN", "starting_structure": "a measured one from the Crystallography Open Database"}, "values": {"anisotropy_constant_MJ_per_m3": -0.72, "anisotropy_energy_meV_per_magnetic_atom": -0.37, "easy_plane_at_right_angles_to": "c", "direction_is_clear_of_the_known_error": false, "spin_magnetisation_T": 0.97, "orbital_moments_μB": {"spins along c": {"Eu1": -0.021, "Eu2": -0.019, "I": 0.002}, "spins along a": {"Eu1": -0.063, "Eu2": -0.017, "I": 0.002}}}, "ground_state": {"method": "r²SCAN", "program": "dft", "energy_above_hull_meV_per_atom": 0, "magnetic_order": "ferromagnetic"}, "notes_on_the_results": {"notes": ["Spin–orbit coupling is added to the collinear state by second variation, and then self-consistently. In r²SCAN the spin moments within atomic spheres are Eu1 6.76, Eu2 6.77 μB. Without spin–orbit coupling, and on a rough k-mesh, the gap is about 0.5 eV. With the coupling, the narrowest in the self-consistent runs is 0.26 eV.", "The spins come out lying in the plane at right angles to c. Along c they cost 0.375 meV per magnetic atom more, so K = −0.72 MJ/m³. K is less than semilocal functionals can miss by for half-filled f shells, so which direction is easier isn't settled.", "In meV per magnetic atom, the energy along a less that along c is made of −0.377 from spin–orbit coupling in second variation, −0.030 from making it self-consistent and +0.032 from the dipolar fields between the atoms (without a sample's shape). Half the change in each element's spin–orbit energy is Li +0.000, Eu −0.419, C −0.001, N −0.001, I +0.006. That splits what two elements cause together equally between them, and would add up to the first part if second order were exact.", "Orbital moments are means over a site's atoms, projected on orthogonalised (Löwdin) atomic orbitals, in second variation, and positive where parallel to the atom's spin.", "The anisotropy field 2|K|/M would be 1.85 T, but no field, magnetic hardness or energy product is given as a value, since K's sign isn't settled.", "The dipolar part is summed over the spin density of the run without spin–orbit coupling. It leaves out each atom's field on itself, taking an atom to be all the points that lie nearest to it. With touching spheres as the atoms, it would be +0.031 meV per magnetic atom, in place of +0.032.", "In its projected form, r²SCAN sees the spin density only along the direction that is being tested, so a tilt of the spins away from that direction has no exchange field. Symmetry lets the spins cant when they lie along some of these directions. The projected form leaves out the energy of that canting, which can exceed the whole anisotropy, and reverse its sign. Second variation in the multicollinear form, which includes canting but can also give an ion a false anisotropy, above all one of spin ½, would make the whole energy along a less that along c −0.364 meV per magnetic atom, in place of −0.375.", "The finest k-mesh has 288 points, with a smearing of 0.05 eV. The directions are compared by their free energies at that smearing. The PAW data and the cutoff, of 561 eV, are the defaults of the DFT code."]}, "run_times": {"this_property": ["r²SCAN single point (34 atoms, 36 k-points, spin-polarised): 50 s on 16 vCPUs (Intel Xeon).", "NumPy and SciPy, dipolar sum over the spin density: 46 s on 16 vCPUs (Intel Xeon).", "r²SCAN single point with force-theorem magnetic anisotropy, continued from the converged state (34 atoms, 36 k-points, 288-point k-mesh for the non-self-consistent bands, spin-polarised): 4.7 min on 16 vCPUs (Intel Xeon).", "r²SCAN+SOC single point, 2 runs (34 atoms, 288 k-points, non-collinear): 8.2 to 21 min each on 16 vCPUs (Intel Xeon).", "r²SCAN single point with force-theorem magnetic anisotropy (34 atoms, 36 k-points, 288-point k-mesh for the non-self-consistent bands, spin-polarised): 6.0 min on 16 vCPUs (Intel Xeon).", "Together these used 11 vCPU-hours."]}}